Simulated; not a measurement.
{"formula": "MgNiGe2O6", "space_group": "P2_1/c", "property": "relaxed structure and formation energy", "method": {"name": "r²SCAN+U (U = 2.4 eV on Ni)", "program": "dft", "known_error": "On oxides and halides with a U in our tests, it missed measured formation enthalpies by 0.03 eV per atom and volumes by 1% on average. Its competing phases and elements may have used any of our builds. Put on one zero, their energies agreed within 0.13 meV per atom in nine of ten, but about one magnetic run in fifty ended in another state."}, "notes": ["A learned potential took the relaxation's first steps, and DFT finished it. No distortion of lower symmetry was looked for, except any that an order of spins or orbitals brings, so the crystal may be unstable against one.", "The hull is built from a list of measured and predicted phases of these elements, in the same method. Most of those were relaxed by a learned potential and then loosely by DFT, which in a few left the potential's cell as it was.", "The energies of the metals with a U, and of O₂, F₂ and Cl₂, each have a shift that is fitted to measured formation enthalpies.", "A label such as Ge1 counts that element's sites, in the structure's order.", "The formation energy is relative to hcp Mg, Ni's fitted energy, diamond Ge and O₂'s fitted energy.", "The relaxed crystal is itself among the listed phases, one from the Materials Project.", "In our tests on oxides of divalent Mn or Ni, the gap in r²SCAN with a U was mostly too narrow, by up to 1.8 eV.", "r²SCAN+U can choose the wrong magnetic order, or give one to a crystal that really has none."], "structure": {"cell": {"a": 9.694, "b": 8.902, "c": 5.336, "beta": 103.57}, "sites": [["Mg", "4e", 0.243, 0.0088, 0.445], ["Ni", "4e", 0.2461, 0.6585, 0.4537], ["Ge", "4e", 0.0569, 0.1603, 0.8352], ["Ge", "4e", 0.4584, 0.1557, 0.2465], ["O", "4e", 0.1128, 0.1773, 0.1808], ["O", "4e", 0.1285, 0.6627, 0.7367], ["O", "4e", 0.1388, 0.0111, 0.7292], ["O", "4e", 0.3572, 0.6601, 0.1718], ["O", "4e", 0.3747, 0.5149, 0.6935], ["O", "4e", 0.3857, 0.2068, 0.514]], "relaxed_in": "r²SCAN+U (U = 2.4 eV on Ni)", "before_relaxation": {"source": "a calculated one from the Materials Project", "space_group": "P2_1/c", "cell": {"a": 9.8, "b": 8.986, "c": 5.412, "beta": 103.31}, "sites": [["Mg", "4e", 0.2455, 0.0098, 0.4408], ["Ni", "4e", 0.2447, 0.6569, 0.451], ["Ge", "4e", 0.0557, 0.1601, 0.827], ["Ge", "4e", 0.4602, 0.1553, 0.2314], ["O", "4e", 0.1112, 0.1775, 0.1716], ["O", "4e", 0.1301, 0.6621, 0.7375], ["O", "4e", 0.1397, 0.0122, 0.7235], ["O", "4e", 0.3562, 0.6594, 0.1727], ["O", "4e", 0.3761, 0.5153, 0.6872], ["O", "4e", 0.3865, 0.2104, 0.4964]]}}, "values": {"formation_energy_eV_per_atom": -2.041, "energy_above_hull_meV_per_atom": 25, "band_gap_eV": 3.12, "gap_is_direct": true, "least_direct_gap_eV": 3.12, "density_g_per_cm3": 4.81, "volume_Å3_per_atom": 11.19, "magnetic_order": "antiferromagnetic", "kind_of_order_is_decided_in_this_method": true, "net_moment_μB_per_formula_unit": 0.0, "dimensions_of_bonding": 3, "is_polar": false, "nearest_neighbours_Å": {"Ge–O": 1.71, "Mg–O": 2.01, "Ni–O": 2.02}, "neighbours": {"Mg": "6 O at 2.01 to 2.23 Å [MgO₆ octahedron, uneven bonds, angles 74 to 106°]", "Ni": "6 O at 2.02 to 2.13 Å [NiO₆ octahedron, angles 82 to 98°]", "Ge1 and Ge2": "4 O at 1.71 to 1.81 Å [GeO₄ tetrahedron, angles 96 to 119°]", "O1 and O6": "2 Ge at 1.77 to 1.81 Å (119 to 125° apart) and 1 Mg at 2.22 to 2.23 Å", "O2 and O4": "1 Ge at 1.74 to 1.75 Å, 1 Mg at 2.05 to 2.08 Å and 2 Ni at 2.05 to 2.13 Å", "O3 and O5": "1 Ge at 1.71 Å, 1 Mg at 2.01 to 2.07 Å and 1 Ni at 2.02 to 2.05 Å"}, "shortest_distances_of_other_pairs_Å": {"Mg–Ge": 2.87, "Mg–Ni": 3.02, "Ge–Ge": 3.11, "Ni–Ni": 3.13, "Ni–Ge": 3.28}, "lowest_mixture_of_other_formulas": [{"formula": "MgNiGeO4", "space_group": "Imma", "share_of_atoms": 0.7, "formation_energy_eV_per_atom": -2.129, "structure_is_from": "Alexandria"}, {"formula": "GeO2", "space_group": "P4_2/mnm", "share_of_atoms": 0.3, "formation_energy_eV_per_atom": -1.917, "structure_is_from": "the Materials Project"}], "energy_above_that_mixture_meV_per_atom": 25}, "notes_on_the_results": {"notes": ["Through its 6 O, Mg shares edges with 3 Ni and 1 Ge, and corners with 6 Ge. Through its 6 O, Ni shares edges with 3 Mg and 2 Ni, and corners with 6 Ge. Through its 4 O, Ge1 shares corners with 4 Mg, 3 Ni and 2 Ge (Ge–O–Ge 119°). Through its 4 O, Ge2 shares an edge with 1 Mg, and corners with 2 Mg, 3 Ni and 2 Ge (Ge–O–Ge 125°).", "Another structure of this formula, one from the Materials Project in space group C2/c, lies 12 meV per atom below the crystal. That structure has a formation energy of −2.052 eV per atom and 10.8 Å³ per atom, and is listed with 20 atoms in its primitive cell. On its own mesh of k-points, that structure's gap is 2.9 eV in r²SCAN+U (a full calculation may find another magnetic order, and a gap that differs by about 1 eV).", "Occupations of the d shells' natural orbitals, out of 1 for each spin, with U = 2.4 eV on Ni: Ni, majority 1.00 × 3, 0.99 × 2 and minority 1.00 × 3, 0.13 × 2.", "The band gap is direct, at Γ. The valence bands are as high at the zone-boundary point k = (0.5, 0, 0), to within 0.01 eV. Here k is in the reciprocal axes of the conventional cell."]}, "run_times": {"relaxation_and_ground_state": ["The learned potential PET-OMat, first guess at the structure, which DFT may not use (40 atoms): 14 s on 4 vCPUs (AMD EPYC).", "r²SCAN+U single point, 19 runs (spin-polarised): from 13 s (80 atoms, 8 k-points, light settings) to 3.2 min (40 atoms, 84 k-points) on 16 vCPUs (Intel Xeon), summing to 11 min.", "r²SCAN+U single point (40 atoms, 16 k-points, light settings): 25 s on 4 vCPUs (Intel Xeon).", "r²SCAN+U relaxation (40 atoms, 24 k-points, spin-polarised, 5 steps): 34 s on 16 vCPUs (Intel Xeon).", "r²SCAN+U single point with band energies, 2 runs (40 atoms, 84 k-points, spin-polarised): 88 s (bands at 11 k-points) and 3.1 min (bands at 66 k-points) on 16 vCPUs (Intel Xeon).", "Together these used 4.5 vCPU-hours."]}}